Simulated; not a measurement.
{"formula": "Ga4Sb3As", "space_group": "P-43m", "property": "point defect", "of": {"defect": "As vacancy"}, "method": {"name": "HSE06 supercell at one k-point, with the atoms held where r²SCAN+rVV10 left them after a search in PBEsol, and corrected for its size", "program": "VASP 6.6.1, with our DFT code for the band gap and the permittivities, and pydefect 0.10.1 for the correction", "known_error": "Seven anion vacancies' levels were 0.5 eV from measured ones on average."}, "notes": ["Charges from +3 to −3 were calculated, in a supercell of 48 atoms whose images lie 10.4 Å apart. There, at one mean-value k-point, away from Γ, VASP relaxed 19 defect structures with PBEsol, and then, with r²SCAN+rVV10, the best at each charge that the defect held. A relaxation stops, often at its first step in the second functional, once it is predicted to gain under 4 meV more in the first or 8 meV in the second, and that gain is counted. One that runs out of steps may have up to 50 meV left. The size correction (after Kumagai and Oba) uses a static permittivity of 14.5, from our DFT code's perturbation theory with r²SCAN. That functional gives this crystal a direct gap of only 0.37 eV, so the permittivity is a rough one, from a coarse k-mesh that avoids the points of high symmetry.", "The remaining notes are on the crystal's structure and ground state.", "With spin–orbit coupling a gap in r²SCAN+rVV10 is usually too narrow, so it needn't be nearer the real one than the gap without."], "caution": "Some of these results are doubtful; see the notes after them.", "values": {"host_band_gap_eV": 0.47, "stable_charges": [1, -1], "further_charges_may_be_stable": true, "transition_levels": [{"charges": "+1/-1", "above_valence_band_eV": 0.42, "below_conduction_band_eV": 0.05}]}, "structure": {"cell": {"a": 5.993}, "sites": [["Ga", "4e", 0.241, 0.241, 0.241], ["Sb", "3c", 0, 0.5, 0.5], ["As", "1a", 0, 0, 0]], "relaxed_in": "r²SCAN+rVV10", "starting_structure": "an ordered model of a disordered alloy, made by putting other elements into a structure from the Materials Project or the Crystallography Open Database and relaxing it with the learned potential PET-OMat"}, "ground_state": {"method": "r²SCAN+rVV10", "program": "our DFT code", "energy_above_hull_meV_per_atom": 24, "magnetic_order": "none"}, "notes_on_the_results": {"notes": ["VASP then ran HSE06 on five of the defect's structures and on the perfect cell, with the atoms held. Those are the states that were stable in r²SCAN or might become so, and the hybrid hasn't tested any other charge. The valence-band top is the perfect cell's highest level, moved by r²SCAN's step from its k-point to the true top, and the gap of 0.5 eV is HSE06's by our DFT code. Spin–orbit coupling is left out, and may narrow that gap by up to a few tenths of an eV.", "As the Fermi level rises through the gap, the defect's charge goes from +1 to −1. (+1/−1) lies 0.42 eV above the valence-band top and 0.05 eV below the conduction-band bottom. It takes more than one electron at once, but there the charge 0 lies 0.04 eV higher by a hydrogen-like estimate, so near that a negative U isn't shown.", "Counting from the valence-band top, the study from r²SCAN+rVV10's energies, in the same gap, has (+1/−1) at 0.21 eV.", "At a charge of +1, its 4 nearest Ga (at first 2.50 Å away) move by up to 0.7 Å outwards and 0.5 Å inwards. At a charge of −1, its 4 nearest Ga (at first 2.50 Å away) move about 0.4 Å inwards.", "The level (+1/−1) lies so near the conduction-band bottom that the charge −1 may not be stable.", "The remaining notes are on the crystal's structure and ground state.", "In r²SCAN+rVV10, a gap as narrow as this crystal's is often half the real one, or less."]}, "run_times": {"this_property": ["Our DFT code, r²SCAN single point, 2 runs (8 atoms): 6 s (54 k-points) and 9 s (256 k-points) on 4 vCPUs (AMD EPYC).", "Our DFT code, r²SCAN single point with band energies, 4 runs (8 atoms): from 7 s (108 k-points, bands at 3 k-points) to 15 s (108 k-points, bands at 51 k-points) on 4 vCPUs (AMD EPYC), summing to 39 s.", "Our DFT code, HSE06 single point with band energies, 2 runs (8 atoms, 5×5×5 k-mesh): 58 s (bands at 3 k-points) and 59 s (bands at 1 k-point) on 16 vCPUs (AMD EPYC).", "Our DFT code, r²SCAN DFPT permittivity and Born charges with their ground state (8 atoms, 54 k-points): 1.9 min on 4 vCPUs (AMD EPYC).", "Our DFT code, r²SCAN DFPT Γ-point phonons with their ground state (8 atoms, 54 k-points): 10 min on 4 vCPUs (AMD EPYC).", "pydefect, finite-size charge corrections, 26 runs: 2 to 3 s each on 4 vCPUs, summing to 53 s.", "Its runs, timed or not, include those on the perfect crystal, and the semilocal search for the defect's structures."]}}